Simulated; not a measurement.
{"material": "amorphous SiO₂/largely crystalline HfO₂ with an oxide layer of In, at 3.6×10¹⁴ cations/cm²", "family": "thinner and thicker dipole layers between amorphous silica and largely crystalline hafnia", "design": {"dopant": "In", "codopant": null, "share": 50, "cations": 4}, "added_cations_1e14_per_cm2": {"In": 3.63}, "method": "Learned potentials made this structure. NEP89 quenched the two films, and PET-MAD relaxed them, and then, with every mass set to 25 u, melted the middle of the stack at 5000 K, held it at 3200 K for 4.5 ps, cooled it to 1400 K in 9 ps and then to 100 K, and relaxed it. r²SCAN at 500 eV (PAW, Γ point, dipole correction) then relaxed it for up to 12 steps, towards 0.12 eV/Å. Atoms tagged 0 stayed where the potentials put them, and those tagged 2 moved as one body. The undoped stacks' and crystalline oxides' values were calculated beforehand in the DFT code, with the same PAW files. A threshold shift is the vacuum step of a blank, which is the same stack with a layer of HfO₂, less this stack's. The blank's layer has as many cations as this one. What HSE06 adds to the blank is taken from a blank with eight. No cell was tested for whether bonds still join the silica to the hafnia.", "check_against_measurements": "At this dose the method failed its check. With La, Al and Y, mean shifts from the blank were 0.165 V off, where predicting no shift gives 0.166, though the three came out in the measured order. From the stack with no layer, which wasn't the check's zero, they were 0.05 V off. The measured values were interpolated or scaled from other doses, and the other elements and quantities are unchecked at this one. No measured shift was compared for In.", "limits": "There is no silicon channel, gate metal or fixed charge, and the layer was put at the interface by hand. The potentials have no explicit long-range electrostatics. PET-MAD's energies favour large dipoles more than r²SCAN's do, so it probably exaggerates differences between layers. The slab's free faces can set its gap. The melt's height is fixed by an assumed volume for each oxide, which the added thickness mostly repeats.", "note": "This is one small glass. Its step scatters from glass to glass by 0.6 to 1.2 V, depending on the layer, so only the mean of many is a prediction. A state's shares are as the DFT code divides it among the atoms, and another division would give other shares.", "zero_of_the_shifts": "The blank only adds HfO₂ to HfO₂, which should shift nothing, yet its vacuum step lies 0.21 ± 0.05 V from that of the stack with no layer, for an unknown cause. So the zero of these shifts is unsure by about that much, and those from the blank were mostly more negative than the measured ones. This layer's mean shift is negative from the blank and positive from the stack with no layer, so the calculation doesn't show which way it moves a threshold.", "threshold_shift_of_all_cells_V": {"mean": -0.152, "standard_error": 0.062, "cells": 127, "mean_from_the_stack_with_no_layer": 0.06}, "r2SCAN": {"vacuum_step_hafnia_less_silica_eV": -1.045, "slab_gap_eV": 3.268, "highest_filled_state_shares": {"O": 0.95, "Si": 0.0, "Hf": 0.01, "In": 0.05}, "lowest_empty_state_shares": {"O": 0.57, "Si": 0.07, "Hf": 0.03, "In": 0.33}, "threshold_shift_V": -1.202, "largest_force_left_eV_per_angstrom": 0.108, "dopants": {"In": {"effective_coordination_number": 4.22, "oxygen_bond_angstrom": 2.098, "share_of_its_oxygens_on_Si": 0.67, "share_of_its_oxygens_on_Hf": 0.4}}, "Si_O_Si_bridges": 42, "oxygens_on_one_Si": 12, "O_O_bonds": 0}, "structure_from_the_learned_potentials": {"cell_angstrom": [10.5, 10.5, 28.0], "elements": "O O O O Si Si O Si Si Si Si O O Si O O O O Si O O O Si O O O Si Si O Si Si Si Si O O O O Si O O O Si O Si O O O O Si O O O O O O Si Si O Si O O O O O Si O O O O Si O O Hf O O O O O O O O O O O O O O Hf O Hf O Hf O O Hf O O O O O Hf Hf O Hf O O O O O Hf O Hf Hf Hf O Hf O Hf O Hf O O O O O O Hf Hf Hf O Hf O O O Hf Hf Hf O O O O Hf Hf O In O O In O In O O O In", "tags": "1110011010111111010010010010010001010111011110111000001101001110101001011121111211222112221122121211212122222221122212121212111222121121211211121111111111", "positions_angstrom": [[3.104, 4.236, 11.261], [0.079, 5.87, 13.432], [9.401, 0.253, 16.55], [1.158, 9.436, 7.352], [10.282, 9.322, 8.159], [8.395, 6.065, 10.54], [3.476, 0.668, 17.083], [3.871, 9.848, 6.667], [2.064, 2.204, 14.026], [7.702, 5.45, 6.618], [3.58, 0.332, 9.578], [5.435, 7.197, 11.302], [1.259, 6.006, 11.052], [0.794, 6.888, 12.346], [6.922, 5.443, 10.359], [10.028, 1.491, 11.318], [6.388, 6.367, 6.419], [8.489, 7.562, 10.041], [8.786, 3.986, 9.011], [4.925, 8.612, 6.497], [9.576, 5.128, 9.91], [4.45, 1.598, 8.988], [5.206, 7.167, 7.18], [8.076, 9.755, 11.195], [5.641, 7.363, 8.745], [8.546, 9.056, 5.579], [4.103, 3.807, 12.418], [4.771, 2.083, 7.475], [7.656, 3.997, 5.884], [1.848, 4.686, 10.326], [1.164, 9.407, 5.741], [3.706, 4.853, 8.075], [9.131, 0.048, 5.982], [4.721, 5.054, 9.342], [3.899, 6.18, 7.139], [8.239, 3.087, 10.276], [9.299, 10.493, 7.611], [6.092, 2.006, 13.108], [6.226, 10.055, 15.708], [4.81, 5.08, 13.132], [9.624, 7.906, 7.698], [9.282, 8.782, 10.808], [5.162, 2.694, 11.926], [8.78, 2.504, 11.69], [4.387, 10.074, 10.718], [0.422, 7.996, 5.333], [2.133, 0.927, 10.23], [8.344, 6.107, 12.184], [5.606, 6.277, 9.954], [3.931, 3.467, 7.243], [6.352, 2.299, 7.343], [4.395, 0.877, 6.432], [0.125, 0.099, 5.275], [2.744, 9.601, 5.482], [2.029, 7.545, 13.108], [1.088, 1.926, 11.023], [9.46, 7.758, 6.062], [10.353, 9.42, 9.75], [7.792, 2.586, 6.689], [8.871, 6.288, 5.842], [7.577, 1.783, 12.488], [5.506, 0.48, 13.294], [5.738, 6.217, 15.281], [8.246, 1.367, 5.7], [5.538, 9.697, 14.322], [8.867, 2.793, 7.9], [1.534, 2.376, 12.509], [2.251, 5.004, 8.774], [7.91, 5.144, 8.224], [9.116, 5.192, 13.348], [3.472, 9.816, 8.255], [10.264, 8.056, 11.886], [2.056, 9.623, 17.565], [3.418, 3.178, 13.832], [1.62, 9.434, 22.722], [6.07, 4.12, 16.779], [8.576, 5.909, 19.113], [1.155, 3.956, 17.968], [3.378, 2.483, 19.06], [6.862, 5.935, 22.725], [6.397, 8.609, 13.401], [0.45, 6.422, 17.929], [1.934, 7.683, 20.905], [9.678, 9.438, 22.672], [9.674, 5.943, 22.68], [4.115, 9.016, 14.537], [1.48, 2.791, 15.409], [5.715, 0.686, 22.294], [4.465, 4.193, 20.712], [8.307, 5.939, 21.203], [3.359, 5.854, 19.039], [2.218, 5.692, 17.422], [4.464, 0.686, 20.707], [7.19, 4.188, 20.909], [7.331, 5.73, 16.614], [7.189, 0.687, 20.909], [8.824, 4.489, 16.853], [4.42, 5.946, 22.67], [1.336, 8.862, 15.791], [9.139, 9.388, 14.071], [5.718, 4.187, 22.297], [4.825, 0.63, 18.64], [7.188, 7.687, 20.912], [4.998, 4.001, 18.562], [1.938, 0.686, 20.905], [9.717, 0.687, 20.719], [9.676, 2.437, 22.674], [6.863, 9.437, 22.725], [1.935, 4.19, 20.9], [3.052, 9.435, 21.189], [4.421, 9.438, 22.662], [9.645, 0.53, 18.516], [9.495, 7.695, 18.576], [0.472, 0.685, 22.3], [9.716, 4.19, 20.72], [5.714, 7.686, 22.298], [5.888, 6.132, 18.249], [0.473, 4.186, 22.301], [3.184, 7.764, 17.19], [0.47, 7.684, 22.303], [5.738, 9.369, 18.436], [1.619, 5.932, 22.723], [8.467, 9.465, 19.089], [1.619, 2.439, 22.716], [2.896, 5.805, 15.47], [1.044, 0.983, 17.942], [4.779, 4.416, 15.241], [3.055, 5.937, 21.192], [8.305, 9.437, 21.201], [4.422, 2.438, 22.661], [9.732, 4.273, 18.518], [6.863, 2.437, 22.721], [9.254, 3.697, 12.734], [0.418, 9.164, 18.556], [8.307, 2.437, 21.2], [4.712, 7.711, 18.623], [3.054, 2.438, 21.187], [5.924, 2.267, 18.695], [8.983, 2.424, 18.965], [9.717, 7.684, 20.719], [3.627, 3.975, 16.982], [2.258, 2.386, 17.268], [2.743, 7.739, 14.921], [4.464, 7.686, 20.709], [6.104, 9.3, 11.366], [0.954, 3.327, 10.189], [3.282, 9.464, 19.144], [6.36, 6.518, 13.254], [5.966, 2.93, 14.409], [8.088, 9.325, 15.794], [8.281, 7.581, 16.912], [8.055, 5.532, 14.51], [2.023, 0.607, 14.256], [0.212, 10.344, 14.733]]}, "structure_after_r2SCAN": {"cell_angstrom": [10.5, 10.5, 28.0], "elements": "O O O O Si Si O Si Si Si Si O O Si O O O O Si O O O Si O O O Si Si O Si Si Si Si O O O O Si O O O Si O Si O O O O Si O O O O O O Si Si O Si O O O O O Si O O O O Si O O Hf O O O O O O O O O O O O O O Hf O Hf O Hf O O Hf O O O O O Hf Hf O Hf O O O O O Hf O Hf Hf Hf O Hf O Hf O Hf O O O O O O Hf Hf Hf O Hf O O O Hf Hf Hf O O O O Hf Hf O In O O In O In O O O In", "tags": "1110011010111111010010010010010001010111011110111000001101001110101001011121111211222112221122121211212122222221122212121212111222121121211211121111111111", "positions_angstrom": [[3.273, 4.047, 11.231], [0.267, 5.719, 13.392], [9.889, -0.174, 16.601], [1.158, 9.436, 7.352], [10.282, 9.322, 8.159], [8.472, 6.008, 10.584], [4.003, 0.221, 17.099], [3.871, 9.848, 6.667], [2.316, 1.851, 13.976], [7.702, 5.45, 6.618], [3.676, 0.282, 9.589], [5.446, 7.135, 11.322], [1.47, 5.908, 11.092], [1.002, 6.783, 12.384], [6.974, 5.449, 10.379], [10.13, 1.38, 11.18], [6.388, 6.367, 6.419], [8.584, 7.514, 10.132], [8.786, 3.986, 9.011], [4.925, 8.612, 6.497], [9.632, 5.087, 9.894], [4.45, 1.598, 8.988], [5.206, 7.167, 7.18], [8.245, 9.67, 11.309], [5.641, 7.363, 8.745], [8.546, 9.056, 5.579], [4.282, 3.562, 12.365], [4.771, 2.083, 7.475], [7.656, 3.997, 5.884], [1.995, 4.584, 10.348], [1.164, 9.407, 5.741], [3.706, 4.853, 8.075], [9.131, 0.048, 5.982], [4.762, 5.043, 9.317], [3.899, 6.18, 7.139], [8.275, 3.057, 10.267], [9.299, 10.493, 7.611], [6.27, 1.731, 13.021], [6.69, 9.855, 15.642], [5.04, 4.804, 13.094], [9.624, 7.906, 7.698], [9.443, 8.711, 10.868], [5.313, 2.42, 11.866], [8.907, 2.382, 11.6], [4.578, 10.023, 10.652], [0.422, 7.996, 5.333], [2.254, 0.83, 10.297], [8.47, 5.936, 12.227], [5.638, 6.265, 9.95], [3.931, 3.467, 7.243], [6.352, 2.299, 7.343], [4.395, 0.877, 6.432], [0.125, 0.099, 5.275], [2.744, 9.601, 5.482], [2.241, 7.361, 13.216], [1.198, 1.826, 11.05], [9.46, 7.758, 6.062], [10.416, 9.379, 9.745], [7.792, 2.586, 6.689], [8.871, 6.288, 5.842], [7.749, 1.614, 12.402], [5.758, 0.175, 13.24], [6.044, 5.904, 15.261], [8.246, 1.367, 5.7], [5.934, 9.42, 14.318], [8.867, 2.793, 7.9], [1.556, 2.21, 12.584], [2.251, 5.004, 8.774], [7.91, 5.144, 8.224], [9.339, 4.992, 13.308], [3.472, 9.816, 8.255], [10.506, 7.956, 11.856], [2.609, 9.178, 17.638], [3.613, 2.89, 13.749], [2.286, 8.95, 22.746], [6.474, 3.751, 16.686], [9.171, 5.445, 19.166], [1.666, 3.497, 18.023], [3.97, 2.02, 19.064], [7.528, 5.452, 22.749], [6.758, 8.367, 13.349], [0.947, 5.975, 17.868], [2.6, 7.2, 20.929], [10.343, 8.955, 22.696], [10.34, 5.459, 22.704], [4.556, 8.652, 14.591], [1.905, 2.253, 15.488], [6.381, 0.202, 22.318], [5.13, 3.709, 20.736], [8.972, 5.455, 21.227], [3.921, 5.39, 19.053], [2.715, 5.25, 17.456], [5.13, 0.202, 20.731], [7.856, 3.704, 20.933], [7.795, 5.294, 16.554], [7.855, 0.203, 20.933], [9.254, 4.036, 16.895], [5.086, 5.462, 22.694], [1.873, 8.543, 15.842], [9.561, 8.808, 14.245], [6.384, 3.704, 22.321], [5.403, 0.174, 18.616], [7.854, 7.204, 20.936], [5.526, 3.55, 18.536], [2.604, 0.202, 20.929], [10.383, 0.204, 20.743], [10.342, 1.953, 22.698], [7.529, 8.954, 22.749], [2.601, 3.706, 20.923], [3.718, 8.951, 21.213], [5.087, 8.955, 22.686], [10.208, 0.062, 18.556], [10.025, 7.223, 18.589], [1.138, 0.202, 22.324], [10.382, 3.706, 20.744], [6.38, 7.203, 22.322], [6.433, 5.668, 18.271], [1.138, 3.702, 22.325], [3.69, 7.3, 17.204], [1.136, 7.201, 22.327], [6.298, 8.898, 18.308], [2.285, 5.448, 22.747], [9.034, 8.997, 19.117], [2.285, 1.956, 22.74], [3.231, 5.394, 15.461], [1.6, 0.524, 18.024], [5.101, 4.09, 15.215], [3.721, 5.453, 21.216], [8.97, 8.954, 21.225], [5.088, 1.954, 22.685], [10.237, 3.801, 18.525], [7.529, 1.953, 22.745], [9.455, 3.536, 12.63], [0.967, 8.692, 18.589], [8.973, 1.953, 21.224], [5.266, 7.25, 18.62], [3.72, 1.955, 21.211], [6.482, 1.822, 18.602], [9.534, 1.951, 19.011], [10.383, 7.2, 20.743], [4.078, 3.559, 16.987], [2.778, 1.931, 17.306], [3.178, 7.357, 14.948], [5.13, 7.202, 20.733], [6.255, 9.193, 11.365], [1.086, 3.245, 10.239], [3.904, 8.993, 19.163], [6.502, 6.322, 13.229], [6.17, 2.599, 14.35], [8.461, 8.943, 15.945], [8.738, 7.137, 16.968], [8.37, 5.175, 14.552], [2.317, 0.234, 13.998], [0.628, 9.884, 14.749]]}, "run_times": ["melt and quench of 2 cells with the learned potential PET-MAD, 64 runs (154 atoms): 1,990 to 5,156 s each on 4 vCPUs (AMD EPYC, Intel Xeon).", "r²SCAN relaxation, 127 runs (154 atoms): 94 to 569 s each on 16 vCPUs (AMD EPYC, Intel Xeon).", "HSE06 single point, 4 runs (154 atoms): 332 to 412 s each on 16 vCPUs (AMD EPYC)."]}